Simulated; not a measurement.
{"material": "ScSn₂ on AlP(001)", "family": "metallic compounds on III–V and II–VI semiconductors", "design": {"semiconductor": "AlP", "face": "(001)", "contact": "ScSn2"}, "name": "ScSn₂ on AlP(001)", "semiconductor": "AlP", "semiconductor_face": "(001)", "contact": "ScSn2", "contact_structure": "relaxed from COD 2003934", "contact_space_group": "I4_1/amd", "spin": "none, so any magnetic order is left out", "terminating_element": null, "segregated_element": null, "method": "Periodic cells of alternating semiconductor and contact, each with two interfaces and its own orientation of the contact, which takes the strain. The learned potential PET-MAD chose each cell's endings and arrangement. Our DFT code then relaxed all but the semiconductor's middle in r²SCAN (PAW, 480 eV). A barrier joins r²SCAN's Fermi level to the bulk's HSE06 band edges through the electrostatic potential in that middle, with spin–orbit coupling in the valence edge. It and the interface energy are means of the cell's two interfaces. The interface energy is against the bulk semiconductor and the strained contact, whose strain energy is the learned potential's, at the chemical potentials given, which are in the middle of any range that is left free, and against the pure element for any added atoms. That with no reservoir has each cell at the potentials that favour it least, of those that the two crystals allow. A relaxation has settled once its forces are under 0.12 eV/Å and the next step promises under 0.03 eV, or once they are under 0.35 eV/Å and two steps have gained under 0.03 eV.", "check_against_measurements": {"summary": "This method failed its comparison with measurements on such contacts. Against 47 published barriers of cleanly laid contacts on III–V crystals, nearly all pure metals and two on an antimony-covered face, it was 0.30 eV off (root mean square), and 0.19 eV too low on average. The difference between two contacts on one crystal was 0.22 eV off, which is worse than the 0.17 eV of predicting none, though the difference between two semiconductors under one metal did beat that. These compounds, the ordered alloys and interface energies are unchecked. So these values are this method's, and aren't known to be a real contact's.", "properties": {}}, "notes": ["every interface is clean and at 0 K; the search lets the outer 3 to 4 Å of each crystal mix, which for a reactive metal can take up most or all of the contact, as that may be only 11 Å thick", "the search is short and can miss the lowest arrangement, and the barriers have no image lowering or band bending", "the k-mesh is shifted to leave out the zone's centre, so states at a band's very edge aren't sampled; a negative barrier means that the Fermi level lies in the band, and its size is rough", "VASP supplied the band edges' small steps from the k-mesh to the true extrema, and the spin–orbit shift"], "caution": "Some of these results are doubtful; see the notes after them.", "electron_barrier_eV": 0.11, "hole_barrier_eV": 2.15, "hse06_band_gap_eV": 2.26, "interface_energy_J_per_m2": 0.31, "interface_energy_with_no_reservoir_J_per_m2": 1.35, "values_are": "means over the cells", "cells_without_a_result": 0, "barrier_standard_error_eV": 0.14, "barrier_standard_error_is": "from the 0.14 eV by which such a contact's cells usually scatter", "chemical_potentials_against_the_elements_eV": {"Al": -0.75, "P": -0.75, "Sc": -0.85, "Sn": -0.43}, "cells": [{"contact_face": "(001)", "contact_strains_percent": [2.1, 2.1], "area_angstrom2": 74.9, "formula": "Al40P45Sc19Sn24", "electron_barrier_eV": 0.11, "hole_barrier_eV": 2.15, "interface_energy_J_per_m2": 0.31, "rough_electron_barriers_at_the_semiconductors_upper_and_lower_faces_from_the_field_in_its_middle_eV": [0.2, 0.01], "depth_of_the_deepest_atom_whose_bonding_differs_from_the_bulks_angstrom": 4.1, "k_mesh": [4, 4, 1], "largest_force_eV_per_angstrom": 0.062, "relaxation_settled": true, "thickest_mixed_layer_angstrom": 1.6, "contact_atoms": 43, "contact_atoms_over_3.6_angstrom_from_the_semiconductors": 31, "structure_from_the_learned_potential": {"lattice_angstrom": [[3.869, 7.738, 0.0], [-7.738, 3.869, 0.0], [-1.212, -1.826, 36.97]], "species": ["Sn", "Sn", "Sn", "Sn", "Sn", "Sn", "Sn", "Sn", "Sc", "Sc", "Sc", "Sc", "Sc", "P", "P", "P", "P", "P", "Sc", "Al", "Al", "Al", "Al", "Al", "P", "P", "P", "P", "P", "Al", "Al", "Al", "Al", "Al", "P", "P", "P", "P", "P", "Al", "Al", "Al", "Al", "Al", "P", "P", "P", "P", "P", "Al", "Al", "Al", "Al", "Al", "P", "P", "P", "P", "P", "Al", "Al", "Al", "Al", "Al", "P", "P", "P", "P", "P", "Al", "Al", "Al", "Al", "Al", "P", "P", "P", "P", "P", "Al", "Al", "Al", "Al", "Al", "P", "P", "P", "P", "P", "Al", "Al", "Al", "Al", "Al", "P", "P", "P", "P", "P", "Sc", "Sc", "Sc", "Sc", "Sc", "Sn", "Sn", "Sn", "Sn", "Sn", "Sn", "Sn", "Sn", "Sc", "Sc", "Sc", "Sc", "Sn", "Sn", "Sn", "Sn", "Sn", "Sn", "Sn", "Sn", "Sc", "Sc", "Sc", "Sc"], "cartesian_positions_angstrom": [[-6.368, 5.625, -14.125], [-1.752, 10.373, -14.09], [-3.552, 6.804, -14.065], [-0.547, 7.575, -14.053], [3.033, 5.878, -13.995], [0.184, 4.615, -14.01], [-1.588, 1.103, -14.003], [-2.738, 3.877, -14.024], [-5.492, 7.837, -11.793], [-4.67, 4.27, -11.789], [1.262, 7.46, -11.579], [-2.257, 8.35, -11.742], [-1.181, 3.06, -11.482], [1.04, 1.86, -10.973], [-0.188, 9.654, -10.605], [0.085, 5.443, -10.44], [-4.048, 9.747, -10.384], [-3.463, 6.138, -10.458], [-0.039, 0.389, -9.315], [-5.338, 5.997, -9.02], [1.848, 5.643, -8.871], [-1.924, 9.63, -8.958], [-1.736, 5.803, -8.944], [-2.32, 1.951, -8.994], [-5.787, 3.931, -7.632], [-2.004, 3.863, -7.574], [1.896, 7.715, -7.565], [-1.886, 7.738, -7.536], [-5.78, 7.683, -7.434], [-0.007, 7.744, -6.124], [-3.872, 3.881, -6.143], [-3.822, 7.735, -6.134], [-0.005, 0.008, -6.128], [-0.052, 3.844, -6.166], [0.0, 9.673, -4.788], [-3.869, 5.804, -4.788], [-3.869, 9.673, -4.788], [0.0, 1.935, -4.788], [0.0, 5.804, -4.788], [1.935, 5.804, -3.42], [-1.935, 1.935, -3.42], [-1.935, 5.804, -3.42], [-1.935, 9.673, -3.42], [-5.804, 5.804, -3.42], [1.935, 7.738, -2.052], [-1.935, 3.869, -2.052], [-1.935, 7.738, -2.052], [-5.804, 3.869, -2.052], [1.935, 3.869, -2.052], [-3.869, 7.738, -0.684], [0.0, 0.0, -0.684], [0.0, 3.869, -0.684], [0.0, 7.738, -0.684], [-3.869, 3.869, -0.684], [-3.869, 9.673, 0.684], [0.0, 1.935, 0.684], [0.0, 5.804, 0.684], [-3.869, 1.935, 0.684], [-3.869, 5.804, 0.684], [-1.935, 5.804, 2.052], [-1.935, 9.673, 2.052], [-5.804, 5.804, 2.052], [1.935, 5.804, 2.052], [-1.935, 1.935, 2.052], [-1.935, 7.738, 3.42], [-5.804, 3.869, 3.42], [1.935, 3.869, 3.42], [1.935, 7.738, 3.42], [-1.935, 3.869, 3.42], [0.0, 3.869, 4.788], [0.0, 7.738, 4.788], [-3.869, 3.869, 4.788], [-3.869, 7.738, 4.788], [0.0, 0.0, 4.788], [-0.006, 5.807, 6.173], [-3.87, 1.934, 6.176], [-3.863, 5.8, 6.173], [-3.87, 9.674, 6.169], [-0.002, 1.933, 6.17], [-5.804, 5.794, 7.513], [1.933, 5.813, 7.514], [-1.934, 1.939, 7.526], [-1.937, 9.666, 7.525], [-1.935, 5.802, 7.537], [-5.805, 7.738, 8.878], [-5.806, 3.862, 8.912], [1.934, 7.744, 8.915], [-1.966, 7.74, 8.929], [-1.905, 3.865, 8.93], [-3.856, 3.888, 10.247], [-0.015, 7.719, 10.248], [0.001, -0.0, 10.275], [0.055, 3.871, 10.278], [-3.924, 7.74, 10.278], [-3.909, 9.694, 11.8], [0.04, 1.915, 11.798], [-0.004, 9.674, 11.805], [-0.034, 5.788, 11.809], [-3.842, 5.821, 11.808], [-1.833, 3.636, 12.705], [-2.044, 7.949, 12.703], [1.769, 7.56, 12.741], [-5.637, 4.05, 12.751], [1.935, 3.873, 13.04], [-3.685, 7.07, 15.221], [-0.19, 4.563, 15.214], [-3.271, 4.003, 15.234], [-0.605, 7.627, 15.237], [-6.493, 5.644, 15.252], [2.618, 5.984, 15.245], [-2.066, 10.293, 15.29], [-1.804, 1.335, 15.275], [-1.96, 5.818, 17.523], [-5.782, 7.751, 17.523], [0.016, 9.694, 17.606], [-3.884, 11.626, 17.546], [-0.951, 2.962, 18.072], [-4.881, 4.838, 18.052], [0.976, 6.772, 18.022], [-2.902, 8.717, 18.092], [0.017, 4.897, 20.1], [-3.889, 6.74, 20.092], [1.941, 8.698, 20.07], [-1.947, 10.689, 20.131], [-2.86, 3.872, 20.618], [-6.797, 5.875, 20.562], [-0.972, 7.769, 20.564], [-4.852, 9.647, 20.599]]}, "structure_relaxed_in_r2scan": {"lattice_angstrom": [[3.869, 7.738, 0.0], [-7.738, 3.869, 0.0], [-1.237, -1.83, 36.945]], "species": ["Sn", "Sn", "Sn", "Sn", "Sn", "Sn", "Sn", "Sn", "Sc", "Sc", "Sc", "Sc", "Sc", "P", "P", "P", "P", "P", "Sc", "Al", "Al", "Al", "Al", "Al", "P", "P", "P", "P", "P", "Al", "Al", "Al", "Al", "Al", "P", "P", "P", "P", "P", "Al", "Al", "Al", "Al", "Al", "P", "P", "P", "P", "P", "Al", "Al", "Al", "Al", "Al", "P", "P", "P", "P", "P", "Al", "Al", "Al", "Al", "Al", "P", "P", "P", "P", "P", "Al", "Al", "Al", "Al", "Al", "P", "P", "P", "P", "P", "Al", "Al", "Al", "Al", "Al", "P", "P", "P", "P", "P", "Al", "Al", "Al", "Al", "Al", "P", "P", "P", "P", "P", "Sc", "Sc", "Sc", "Sc", "Sc", "Sn", "Sn", "Sn", "Sn", "Sn", "Sn", "Sn", "Sn", "Sc", "Sc", "Sc", "Sc", "Sn", "Sn", "Sn", "Sn", "Sn", "Sn", "Sn", "Sn", "Sc", "Sc", "Sc", "Sc"], "cartesian_positions_angstrom": [[-6.347, 5.632, -14.158], [-1.74, 10.396, -14.076], [-3.53, 6.784, -14.045], [-0.544, 7.588, -14.046], [3.046, 5.866, -13.97], [0.212, 4.617, -14.002], [-1.554, 1.073, -13.967], [-2.712, 3.854, -14.036], [-5.46, 7.802, -11.803], [-4.642, 4.297, -11.808], [1.228, 7.445, -11.582], [-2.265, 8.348, -11.755], [-1.102, 3.085, -11.535], [1.047, 1.835, -10.952], [-0.2, 9.645, -10.586], [0.07, 5.435, -10.399], [-4.063, 9.726, -10.374], [-3.506, 6.164, -10.398], [-0.046, 0.369, -9.322], [-5.373, 5.978, -8.991], [1.848, 5.67, -8.885], [-1.963, 9.606, -8.986], [-1.75, 5.807, -8.943], [-2.308, 1.966, -9.015], [-5.79, 3.906, -7.622], [-1.99, 3.86, -7.571], [1.889, 7.731, -7.557], [-1.891, 7.738, -7.529], [-5.784, 7.707, -7.442], [-0.015, 7.749, -6.138], [-3.863, 3.879, -6.163], [-3.824, 7.735, -6.152], [-0.008, 0.008, -6.146], [-0.049, 3.847, -6.18], [0.0, 9.673, -4.788], [-3.869, 5.804, -4.788], [-3.869, 9.673, -4.788], [0.0, 1.935, -4.788], [0.0, 5.804, -4.788], [1.935, 5.804, -3.42], [-1.935, 1.935, -3.42], [-1.935, 5.804, -3.42], [-1.935, 9.673, -3.42], [-5.804, 5.804, -3.42], [1.935, 7.738, -2.052], [-1.935, 3.869, -2.052], [-1.935, 7.738, -2.052], [-5.804, 3.869, -2.052], [1.935, 3.869, -2.052], [-3.869, 7.738, -0.684], [0.0, 0.0, -0.684], [0.0, 3.869, -0.684], [0.0, 7.738, -0.684], [-3.869, 3.869, -0.684], [-3.869, 9.673, 0.684], [0.0, 1.935, 0.684], [0.0, 5.804, 0.684], [-3.869, 1.935, 0.684], [-3.869, 5.804, 0.684], [-1.935, 5.804, 2.052], [-1.935, 9.673, 2.052], [-5.804, 5.804, 2.052], [1.935, 5.804, 2.052], [-1.935, 1.935, 2.052], [-1.935, 7.738, 3.42], [-5.804, 3.869, 3.42], [1.935, 3.869, 3.42], [1.935, 7.738, 3.42], [-1.935, 3.869, 3.42], [0.0, 3.869, 4.788], [0.0, 7.738, 4.788], [-3.869, 3.869, 4.788], [-3.869, 7.738, 4.788], [0.0, 0.0, 4.788], [-0.006, 5.807, 6.161], [-3.87, 1.935, 6.167], [-3.866, 5.8, 6.162], [-3.869, 9.676, 6.158], [-0.004, 1.932, 6.158], [-5.806, 5.791, 7.527], [1.933, 5.82, 7.527], [-1.933, 1.939, 7.543], [-1.939, 9.67, 7.542], [-1.936, 5.805, 7.548], [-5.806, 7.74, 8.857], [-5.811, 3.865, 8.911], [1.936, 7.745, 8.911], [-1.964, 7.74, 8.917], [-1.909, 3.87, 8.919], [-3.859, 3.88, 10.251], [-0.017, 7.736, 10.252], [-0.003, 0.002, 10.297], [0.055, 3.872, 10.271], [-3.927, 7.742, 10.268], [-3.923, 9.674, 11.757], [0.052, 1.936, 11.756], [-0.002, 9.674, 11.772], [-0.039, 5.784, 11.774], [-3.836, 5.834, 11.766], [-1.821, 3.673, 12.723], [-2.052, 7.941, 12.73], [1.754, 7.55, 12.774], [-5.624, 4.07, 12.768], [1.934, 3.879, 13.06], [-3.701, 7.075, 15.216], [-0.176, 4.555, 15.216], [-3.265, 3.998, 15.224], [-0.599, 7.639, 15.233], [-6.475, 5.654, 15.235], [2.614, 5.982, 15.24], [-2.054, 10.3, 15.252], [-1.809, 1.339, 15.248], [-1.959, 5.817, 17.463], [-5.792, 7.749, 17.485], [0.005, 9.697, 17.545], [-3.875, 11.62, 17.487], [-0.953, 2.947, 18.079], [-4.874, 4.84, 18.053], [0.965, 6.759, 18.018], [-2.904, 8.717, 18.093], [0.021, 4.895, 20.088], [-3.895, 6.742, 20.065], [1.942, 8.678, 20.02], [-1.95, 10.692, 20.072], [-2.87, 3.85, 20.618], [-6.797, 5.856, 20.593], [-0.973, 7.761, 20.602], [-4.86, 9.649, 20.607]]}}], "notes_on_the_results": {"notes": ["in cell 1 the two interfaces together are rich in the semiconductor's anions, as the search could choose among a face's endings and add atoms; a real contact with fewer to draw on could have another barrier", "at electron barriers under 0.04 eV the Fermi level is inside r²SCAN's own conduction band, whose electrons may hold the barrier up", "in its cell the two crystals have mixed, so the interface isn't abrupt: the barrier there is that of the mixed layer found, and not of the contact's own crystal and face, and the interface energy includes the heat of that reaction, as far as this thin cell and short search let it go", "the search could add or remove atoms at the chemical potentials given, as if from a reservoir, and the interface energy includes what that gained; had the two crystals been their only source, with pure elements left over, the same cells would give 1.35 J/m², or less if those elements reacted in turn"]}, "run_times": ["structure search with the learned potential PET-MAD (128 atoms): 985 s on 16 vCPUs (AMD EPYC).", "r²SCAN relaxation in our DFT code (128 atoms): 75 s on 16 vCPUs (Intel Xeon).", "r²SCAN single point in our DFT code (128 atoms): 485 s on 16 vCPUs (Intel Xeon)."]}